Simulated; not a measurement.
{"formula": "CeCm3(PO4)4", "space_group": "Cm", "property": "relaxed structure and formation energy", "method": {"name": "r²SCAN+U (U = 1 eV on Ce)", "program": "dft", "known_error": "On oxides and halides of Ce and uranium in our tests, it missed measured formation enthalpies by 0.04 eV per atom on average."}, "notes": ["DFT took every step of the relaxation. No distortion of lower symmetry was looked for, except any that an order of spins or orbitals brings, so the crystal may be unstable against one.", "The values with spin–orbit coupling rest on a further run, with no atom moved and the spins started along c. All the others leave it out.", "The hull is built from a list of measured and predicted phases of these elements, in the same method. Most of those were relaxed by a learned potential and then loosely by DFT, which in a few left the potential's cell as it was.", "The energies of the metals with a U, and of O₂, F₂ and Cl₂, each have a shift that is fitted to measured formation enthalpies.", "The density takes Cm's mass number as 247.", "A label such as Cm1 counts that element's sites, in the structure's order.", "Our list of phases has no other structure of this formula, so none was compared.", "Nearly all the compounds of Cm from which the hull is built are copies of like elements' compounds, so a missing competing phase is likelier than usual.", "Curium has no stable isotope, so this crystal is radioactive.", "The electrons with a U may settle in several states, and this is the lowest that a search found in this cell. The moment on Ce is the spin alone, without the orbital moment, which opposes the spin and is usually larger.", "The formation energy isn't corrected for spin–orbit coupling.", "In our tests on UO₂, CeO₂ and CeF₃, the gap in r²SCAN+U was about 1 to 3 eV too narrow (against the measured gaps in Chen and Kaltsoyannis, J. Phys. Chem. C 126, 11426, 2022; Lukens et al., Chemical Science, 2023; and Itoh et al., Journal of Luminescence, 2009).", "r²SCAN+U can choose the wrong magnetic order, or give one to a crystal that really has none."], "caution": "Some of these results are doubtful; see the notes after them.", "values": {"formation_energy_eV_per_atom": -3.268, "energy_above_hull_meV_per_atom": 17, "band_gap_eV": 1.97, "density_g_per_cm3": 6.67, "volume_Å3_per_atom": 13.08, "magnetic_order": "ferrimagnetic", "kind_of_order_is_decided_in_this_method": false, "net_moment_μB_per_formula_unit": 6.0, "band_gap_with_spin_orbit_eV": 1.93, "dimensions_of_bonding": 3, "is_polar": true, "nearest_neighbours_Å": {"P–O": 1.54, "Cm–O": 2.4, "Ce–O": 2.42}, "neighbours": {"Ce": "8 O (2 at 2.42, 2 at 2.43 and 4 at 2.51 Å) [distorted CeO₈ triangular dodecahedron]", "Cm1, Cm2 and Cm3": "8 O at 2.40 to 2.49 Å [distorted CmO₈ triangular dodecahedron]", "P1, P2, P3 and P4": "4 O at 1.54 to 1.55 Å", "O1, O6, O7, O8, O10 and O12": "1 P at 1.54 Å, 1 Ce at 2.42 to 2.51 Å and 1 Cm at 2.41 to 2.48 Å", "O2, O3, O4, O5, O9 and O11": "1 P at 1.54 to 1.55 Å and 2 Cm at 2.40 to 2.49 Å"}, "shortest_distances_of_other_pairs_Å": {"Cm–Cm": 3.87, "Ce–Cm": 3.88}, "lowest_mixture_of_other_formulas": [{"formula": "CmPO4", "space_group": "P2_1/c", "share_of_atoms": 0.75, "formation_energy_eV_per_atom": -3.256, "structure_is_by_analogy": true}, {"formula": "CePO4", "space_group": "P2_1/c", "share_of_atoms": 0.25, "formation_energy_eV_per_atom": -3.373, "structure_is_from": "the Materials Project"}], "energy_above_that_mixture_meV_per_atom": 17}, "structure": {"cell": {"a": 9.445, "b": 7.1, "c": 9.444, "beta": 97.49}, "sites": [["Ce", "2a", -0.0004, 0, 0.0002], ["Cm", "2a", 0.1243, 0, 0.6246], ["Cm", "2a", 0.4995, 0, 0.5005], ["Cm", "2a", 0.6248, 0, 0.1261], ["P", "2a", 0.2513, 0, 0.2517], ["P", "2a", 0.3755, 0, 0.8739], ["P", "2a", 0.7478, 0, 0.749], ["P", "2a", 0.8736, 0, 0.3768], ["O", "2a", 0.2135, 0, 0.8825], ["O", "2a", 0.2416, 0, 0.4137], ["O", "2a", 0.3843, 0, 0.7119], ["O", "2a", 0.4134, 0, 0.2423], ["O", "2a", 0.7115, 0, 0.3857], ["O", "2a", 0.7378, 0, 0.9109], ["O", "2a", 0.8823, 0, 0.2147], ["O", "2a", 0.9095, 0, 0.7387], ["O", "4b", 0.1714, 0.3284, 0.6728], ["O", "4b", 0.1756, 0.172, 0.1759], ["O", "4b", 0.4506, 0.3288, 0.4527], ["O", "4b", 0.4518, 0.1704, 0.9513]], "relaxed_in": "r²SCAN+U (U = 1 eV on Ce)", "before_relaxation": {"source": "a guess, made by putting other elements into another crystal's structure, with its cell estimated from like compounds, by learned potentials and a fit to DFT's volumes", "space_group": "Cm", "cell": {"a": 9.371, "b": 7.063, "c": 9.372, "beta": 97.81}, "sites": [["Ce", "2a", 0, 0, 0], ["Cm", "2a", 0.1242, 0, 0.6239], ["Cm", "2a", 0.4996, 0, 0.5003], ["Cm", "2a", 0.6255, 0, 0.1265], ["P", "2a", 0.2535, 0, 0.253], ["P", "2a", 0.3771, 0, 0.872], ["P", "2a", 0.7461, 0, 0.7477], ["P", "2a", 0.8729, 0, 0.3784], ["O", "2a", 0.2131, 0, 0.8798], ["O", "2a", 0.244, 0, 0.4165], ["O", "2a", 0.3843, 0, 0.708], ["O", "2a", 0.4173, 0, 0.2442], ["O", "2a", 0.709, 0, 0.3859], ["O", "2a", 0.7361, 0, 0.911], ["O", "2a", 0.881, 0, 0.2147], ["O", "2a", 0.9093, 0, 0.7371], ["O", "4b", 0.1685, 0.3274, 0.6703], ["O", "4b", 0.1773, 0.1738, 0.1766], ["O", "4b", 0.4514, 0.3278, 0.4552], ["O", "4b", 0.4545, 0.1706, 0.9513]]}}, "notes_on_the_results": {"notes": ["Through its 8 O, Ce shares edges with 4 Cm and 2 P, and corners with 4 P. Through its 8 O, Cm1 shares edges with 1 Ce, 3 Cm and 2 P, and corners with 4 P. Through its 8 O, Cm2 shares edges with 4 Cm and 2 P, and corners with 4 P. Through its 8 O, Cm3 shares edges with 3 Ce, 1 Cm and 2 P, and corners with 4 P. Through their 4 O, P1 and P3 each share edges with 1 Ce and 1 Cm, and corners with 4 Cm. Through its 4 O, P2 shares edges with 2 Cm, and corners with 3 Ce and 1 Cm. Through its 4 O, P4 shares edges with 2 Cm, and corners with 1 Ce and 3 Cm.", "The formation energy is relative to Ce's fitted energy, antiferromagnetic distorted double hcp Cm, black P (measured enthalpies usually start from red P or else from white P, which lies higher) and O₂'s fitted energy.", "The relaxed crystal is itself among the listed phases, one built by analogy with a form of Gd₃TbP₄O₁₆.", "The magnetic order is undecided, since the lowest states are too close to rank with confidence.", "Occupations of the f shells' natural orbitals, out of 1 for each spin, with U = 1 eV on Ce: Ce, majority 1.00, 0.02 × 3, 0.01 × 3 and minority 0.02 × 3, 0.01 × 4.", "Whether the band gap is direct is left open, since the calculated cell is nearly 2 copies of a smaller one, whose bands it folds together."]}, "run_times": {"relaxation_and_ground_state": ["r²SCAN+U single point, 15 runs (24 atoms, spin-polarised): from 83 s (18 k-points, light settings) to 3.3 min (30 k-points) on 4 vCPUs (Intel Xeon), summing to 29 min.", "r²SCAN+U single point, 32 runs (spin-polarised): from 21 s (48 atoms, 15 k-points, light settings) to 5.3 min (48 atoms, 64 k-points) on 16 vCPUs, summing to 26 min.", "r²SCAN+U search for the lowest filling of the orbitals, 2 runs (24 atoms, 9 k-points, spin-polarised, light settings): 50 s to 3.8 min each on 4 vCPUs (Intel Xeon).", "r²SCAN+U relaxation (24 atoms, 30 k-points, spin-polarised, 6 steps): 4.1 min on 16 vCPUs (Intel Xeon).", "r²SCAN+U single point with band energies, 3 runs (24 atoms, spin-polarised): from 64 s (24 k-points, bands at 16 k-points) to 2.5 min (128 k-points, bands at 77 k-points) on 16 vCPUs, summing to 5.5 min.", "r²SCAN+U+SOC single point with band energies (24 atoms, 24 k-points, bands at 16 k-points): 3.1 min on 16 vCPUs (AMD EPYC).", "Together these used 12 vCPU-hours."]}}